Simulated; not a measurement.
{"formula": "Ag2CdGeTe2Se2", "space_group": "Fmm2", "property": "point defect", "of": {"defect": "Te vacancy"}, "method": {"name": "r²SCAN+rVV10 supercell at one k-point, searched from several starting structures in PBEsol, corrected for its size, and set against HSE06's band edges", "program": "VASP 6.6.1, with our DFT code for the band edges and the permittivity, and pydefect 0.10.1 for the correction", "known_error": "Seven anion vacancies' levels were 0.6 eV from measured ones on average; formation energies were 0.5 eV off for Schottky and Frenkel pairs, nearly all in halides, and a like calculation of neutral oxygen vacancies was 0.8 eV off; those tests had no host whose gap r²SCAN closes."}, "notes": ["The remaining notes are on the crystal's structure and ground state.", "r²SCAN+rVV10 puts Cu's and Ag's filled d levels too high, so such a compound's gap is typically 0.6 to 1.1 eV too narrow, and can close."], "caution": "Some of these results are doubtful; see the notes after them.", "structure": {"cell": {"a": 8.509, "b": 8.783, "c": 12.304}, "sites": [["Ag", "8b", 0.25, 0.25, 0], ["Cd", "4a", 0, 0, 0.228], ["Ge", "4a", 0, 0, 0.7314], ["Te", "8c", 0, 0.2349, 0.8582], ["Se", "8d", 0.2265, 0, 0.6141]], "relaxed_in": "r²SCAN+rVV10", "starting_structure": "a calculated one from the Open Quantum Materials Database"}, "values": {"host_band_gap_eV": 0.48, "stable_charges": [0], "further_charges_may_be_stable": true, "transition_levels": [], "formation_energy_with_fermi_level_at_valence_band_top_eV": {"0": 1.45}, "formation_energy_with_fermi_level_in_mid_gap_eV": 1.45, "growth_for_these_energies": {"favours_the_defect": "most", "chemical_potentials_from_elements_at_0_K_eV": {"Te": 0.0}, "in_equilibrium_with": ["the phases into which the crystal would decompose, in its place", "elemental Te"]}}, "ground_state": {"method": "r²SCAN+rVV10", "program": "our DFT code", "energy_above_hull_meV_per_atom": 44, "magnetic_order": "none"}, "notes_on_the_results": {"notes": ["Charges from +2 to 0 were calculated, in a supercell of 48 atoms whose images lie 11.5 Å apart. There, at one mean-value k-point, away from Γ, VASP relaxed six defect structures with PBEsol, and then, with r²SCAN+rVV10, the best at each charge that the defect held. A relaxation stops, often at its first step in the second functional, once it is predicted to gain under 4 meV more in the first or 8 meV in the second, and that gain is counted. One that runs out of steps may have up to 50 meV left. The size correction (after Kumagai and Oba) uses a static permittivity taken as 10.9 to 13.5 by axis. In our DFT code's perturbation theory with r²SCAN a polar vibration is too near zero in frequency to fix the permittivity, and that vibration is taken as real and very soft. That functional gives this crystal next to no gap, so the permittivity is a rough one, from a coarse k-mesh that avoids the points of high symmetry.", "Aligned by the mean electrostatic potential, HSE06's valence-band top lies 0.25 eV below r²SCAN+rVV10's, and its conduction-band bottom 0.20 eV above r²SCAN+rVV10's, whose gap is 0.02 eV with the supercell's settings. Since its bands meet or nearly do, r²SCAN+rVV10's edges needn't be the same states as HSE06's, so whatever rests on them is rough. Spin–orbit coupling is left out, and may narrow that gap by up to a few tenths of an eV. Unless it is said below, a deep level stays put while those edges move, so its depth changes by that edge's shift.", "The defect is neutral at every Fermi level, with no level in the gap.", "At a charge of 0, its nearest Ge (at first 2.59 Å away) moves about 0.55 Å inwards, its 2 nearest Ag (at first 2.75 Å away) move about 0.55 Å outwards, and its nearest Cd (at first 2.83 Å away) moves about 0.75 Å outwards.", "These energies put the crystal 44 meV per atom above its competing phases of other formulas, so it is taken as level with them, which narrows the chemical potentials' range or fixes them.", "No run was made at a negative charge, since the search stops where PBEsol shows no level of the defect's own for more electrons, so such a state isn't ruled out."]}, "run_times": {"this_property": ["Our DFT code, r²SCAN single point, 2 runs (8 atoms): 11 s (45 k-points) and 34 s (400 k-points) on 4 vCPUs (AMD EPYC).", "Our DFT code, r²SCAN single point with band energies, 2 runs (8 atoms, 200 k-points): 22 s (bands at 193 k-points) and 29 s (bands at 550 k-points) on 16 vCPUs (AMD EPYC).", "Our DFT code, r²SCAN single point with band energies, 3 runs (8 atoms): from 13 s (75 k-points, bands at 4 k-points) to 33 s (200 k-points, bands at 15 k-points) on 4 vCPUs, summing to 60 s.", "Our DFT code, HSE06 single point with band energies, 2 runs (8 atoms, 75 k-points): 2.1 min (bands at 3 k-points) and 2.1 min (bands at 4 k-points) on 16 vCPUs (AMD EPYC).", "Our DFT code, HSE06 single point (8 atoms, 75 k-points): 89 s on 16 vCPUs (AMD EPYC).", "Our DFT code, r²SCAN DFPT permittivity and Born charges with their ground state (8 atoms, 32 k-points): 9.0 min on 4 vCPUs (AMD EPYC).", "Our DFT code, r²SCAN DFPT Γ-point phonons with their ground state (8 atoms, 32 k-points): 14 min on 16 vCPUs (AMD EPYC).", "pydefect, finite-size charge corrections, 3 runs: 2 to 3 s each on 4 vCPUs (AMD EPYC), summing to 7 s.", "Its runs, timed or not, include those on the perfect crystal, and any on an element, but not those behind its hull of competing phases."]}}